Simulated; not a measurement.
{"formula": "TlTaS3", "space_group": "Pnma", "property": "relaxed structure and ground state", "method": {"name": "LDA", "program": "dft", "in_general": "The crystal is relaxed with density functional theory in a plane-wave PAW code, using LDA, the local density approximation, with spin. DFT starts from a learned potential's guess (PET-MAD or PET-OMat) where that lies near the starting structure, and from the starting structure too where the guess goes far. A few collinear magnetic orders are tried wherever a moment survives, and the relaxation keeps the starting symmetry unless such an order lowers it. All this is at 0 K, for perfectly ordered crystals, without zero-point energy, spin–orbit coupling, a Hubbard U or long-range dispersion forces.", "caveats": ["Its PAW files were made for PBE, and in tests two programs' LDA formation energies typically differed by 0.01 eV per atom, and by 0.02 in oxides."]}, "values": {"volume_Å3_per_atom": 21.38, "density_g_per_cm3": 7.48, "formation_energy_eV_per_atom": -0.822, "band_gap_eV": 0.0, "magnetic_order": "none"}, "structure": {"cell": {"a": 8.962, "b": 3.432, "c": 13.902}, "sites": [["Tl", "4c", 0.0306, 0.25, 0.1724], ["Ta", "4c", 0.3378, 0.25, 0.9309], ["S", "4c", 0.2404, 0.25, 0.7823], ["S", "4c", 0.3179, 0.25, 0.5016], ["S", "4c", 0.4736, 0.25, 0.1013]], "relaxed_in": "LDA", "starting_structure": "a measured one from the Crystallography Open Database", "before_relaxation": {"space_group": "Pnma", "cell": {"a": 9.228, "b": 3.503, "c": 14.209}, "sites": [["Tl", "4c", 0.0272, 0.25, 0.1708], ["Ta", "4c", 0.3393, 0.25, 0.9306], ["S", "4c", 0.2454, 0.25, 0.7854], ["S", "4c", 0.3105, 0.25, 0.5015], ["S", "4c", 0.4758, 0.25, 0.1]]}}, "measured": ["Measured at an unlisted temperature: a = 9.228 Å, b = 3.503 Å and c = 14.209 Å (Teske et al., Zeitschrift für anorganische und allgemeine Chemie 628, 1511, 2002; COD 1535386). The relaxed volume is 6.9% smaller. In the measured cell, the relaxed fractional coordinates put every atom within 0.07 Å of its measured place."], "notes_on_the_results": {"notes": ["Relaxed TlTaS₃: space group Pnma, 20 atoms in the primitive cell, 21.38 Å³ per atom, 7.48 g/cm³", "Neighbours: Tl has 8 S at 3.04 to 3.23 Å and 2 Tl at 3.43 Å. Ta has 6 S at 2.24 to 2.66 Å [TaS₆ octahedron, uneven bonds, angles 81 to 99°]. S1 has 1 Ta at 2.24 Å and 4 Tl (2 at 3.04 and 2 at 3.08 Å). S2 has 2 Ta at 2.42 Å (90° apart) and 3 Tl (1 at 3.08 and 2 at 3.23 Å). S3 has 3 Ta (2 at 2.45 and 1 at 2.66 Å) and 1 Tl at 3.19 Å. The shortest Ta–Ta distance is 3.43 Å and Tl–Ta 3.99 Å.", "Formation energy: −0.822 eV per atom, from hcp Tl (space group P6_3/mmc), bcc Ta (space group Im-3m) and orthorhombic S₈ (space group Fddd).", "Magnetism: no moments. No lower state came from starting with parallel spins.", "Band gap (LDA): none, or under 0.05 eV, as the valence and conduction bands touch or nearly do. The density of states at the Fermi level, averaged over about 0.1 eV, is 0.03 per eV per atom."]}, "run_times": {"this_calculation": ["LDA single point, 4 runs (20 atoms): from 9 s (84 k-points, light settings) to 14 s (20 k-points, spin-polarised) on 4 vCPUs (AMD EPYC), summing to 48 s.", "LDA relaxation, 3 runs (20 atoms): from 9 s (84 k-points, 5 steps) to 14 s (42 k-points, 9 steps) on 16 vCPUs, summing to 33 s.", "LDA single point with band energies (20 atoms, 96 k-points, bands at 125 k-points): 21 s on 16 vCPUs (Intel Xeon).", "LDA single point with band energies, 2 runs (20 atoms, 96 k-points): 12 s (bands at 8 k-points) and 16 s (bands at 12 k-points) on 4 vCPUs (AMD EPYC).", "Together these used 19 vCPU-minutes."]}}